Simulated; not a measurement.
{"formula": "HoCu4Cd", "space_group": "F-43m", "property": "surface energy and work function", "of": {"face": "(1 0 0)", "terminations": ["Ho, with 2 Cu at 0.88 Å beneath it as cut", "2 Cu, with Cd at 0.90 Å beneath it as cut"]}, "method": {"name": "r²SCAN on a slab", "program": "our DFT code", "known_error": "In our r²SCAN tests, work functions were 0.2 eV too low on average and up to 0.7 (37 faces of 16 crystals), and five elements' mean surface energies within 21% of measurement; compounds' are untested."}, "notes": ["The surface stress is rough: in our test on one face of a metal, it went from 0.8 to 1.9 N/m with the mesh and the thickness.", "The cut breaks 23.7 Ho–Cu (2.95 Å), 15.8 Cu–Cd (2.95 Å), 15.8 Cu–Cu (2.50 Å) and 7.9 Ho–Cd (3.08 Å) bonds per nm², for the two new faces together.", "The slab's two sides differ, so its energy and stress are their means, and any pair of numbers is in the order of the terminations.", "The slab is bare and stoichiometric. A learned potential (PET-OMat) chose its cut and starting positions, from which r²SCAN relaxed it, with its middle held. A reconstruction may have been missed, and no other thickness was tried.", "The remaining notes are on the crystal's structure and ground state.", "Ho is calculated as trivalent, with its 4f electrons held in the core, so their moment and levels are left out. Its PAW file is pslibrary's, regenerated with an added f projector that was set by agreement with VASP."], "values": {"mean_surface_energy_J_per_m2": 1.6, "work_function_eV": [2.92, 4.03], "mean_tensile_surface_stress_averaged_over_directions_N_per_m": 1.6, "outer_atoms_move_out_from_slab_middle_A": [{"Ho": -0.13}, {"Cu": -0.19}]}, "structure": {"cell": {"a": 7.122}, "sites": [["Ho", "4a", 0, 0, 0], ["Cu", "16e", 0.6242, 0.6242, 0.6242], ["Cd", "4c", 0.25, 0.25, 0.25]], "relaxed_in": "r²SCAN", "starting_structure": "a measured one from the Crystallography Open Database", "slab": {"atoms": 24, "thickness_A": 14.2, "surface_cell": {"a": 5.04, "b": 5.04, "gamma": 90.0}}}, "ground_state": {"method": "r²SCAN", "program": "our DFT code", "energy_above_hull_meV_per_atom": 0, "magnetic_order_without_4f_moments": "none"}, "notes_on_the_results": {"notes": ["Another cut of this face gives 1.59 J/m², as the mean of its two sides.", "Another cut of this face gives 1.65 J/m²."]}, "run_times": {"this_property": ["The learned potential PET-OMat, first guess at the structure, which DFT may not use (6 atoms): 9 s on 4 vCPUs (AMD EPYC).", "The learned potential PET-OMat, screening and relaxations of candidate slabs, 4 runs (at most 112 atoms): from 39 s (1 face) to 2.5 min (7 faces) on 16 vCPUs (AMD EPYC), summing to 4.8 min.", "Our DFT code, r²SCAN relaxation in a fixed cell, 7 runs (cell with vacuum, 4 steps): from 23 s (24 atoms, 64 k-points) to 2.5 min (48 atoms, 40 k-points) on 16 vCPUs (AMD EPYC), summing to 8.8 min.", "Our DFT code, r²SCAN single point, 10 runs: from 30 s (24 atoms, 121 k-points, cell with vacuum) to 3.9 min (48 atoms, 77 k-points, cell with vacuum) on 16 vCPUs (AMD EPYC), summing to 14 min.", "Our DFT code, r²SCAN single point, 3 runs (6 atoms): from 89 s (1,936 k-points) to 2.8 min (2,288 k-points) on 4 vCPUs (AMD EPYC), summing to 6.0 min.", "Together these used 7.8 vCPU-hours.", "These runs were for 7 cuts of its faces together."]}}